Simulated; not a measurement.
{"subject": "A step of wet etching: the Si–O bond of Si(CH₂CH₂CF₃)(OH)₂–OSiH₃, attacked in water by F⁻, with 3 further water molecules", "context": "The cluster is a free molecule that stands for one site of a low-k film or a silane's monolayer, with no lattice to hold it. The etchant is met in ammonium fluoride and buffered HF. Clusters and etchants are crossed systematically, so this needn't be a workable etch, and one step's rate isn't a film's etch rate.", "cluster_smiles": "O[Si:1](O)(CCC(F)(F)F)[O:2][SiH3]", "etchant_smiles": "[F-:3]", "numbered_atoms": "1 is the centre, 2 leaves it, and 3 or an atom like it attacks. Protons on N, O, S and halogens are free to move, so the names are of the starting forms.", "total_charge": -1, "method": {"search": "A learned potential (OrbMol-v2), with a correction for the solvent that we fitted to DFT, searched at random for the complexes, intermediates and saddles, with protons passing directly or by way of the other molecules. It kept only paths on which the named etchant breaks the named bond, though a water may bind the centre too, and which leave the cluster's other bonds whole. So an attack by another of the molecules, on another bond or on a capping group may be faster. Most of that search ran on a quicker network that we taught to copy the potential, which then refined the lowest. All structures are closed shells, so no path by way of radicals, or of the solid's own electrons and holes, was searched.", "structures_and_vibrations": "B3LYP-D4 in PySCF, in a C-PCM continuum of water with SMD's radii (but at least 2 Å for metals), then converged the lowest candidates, followed each saddle downhill to both its ends by relaxations in short steps, and gave the vibrations, by differences of its forces. Its basis is def2-SVP on H to F, and def2-TZVP on heavier atoms without the main groups' f functions, with diffuse functions on N, chalcogens and halogens. Every structure, vibration and energy here is from DFT or beyond. ", "energies": "Final energies are single points by PySCF, in the def2-TZVPD basis with density fitting, in SMD's continuum of water at 25 °C, with SMD18's radii for Br and I and at least 2 Å for each metal. Elements past Kr have def2's scalar-relativistic core potentials, and there is no other relativity, no spin–orbit coupling and no counterpoise correction. The second continuum is C-PCM, with 1.2 times the van der Waals radii (1.32 Å for H, and at least 2.4 Å for metals) and no surface tensions. The values in a vacuum are on the same structures. There most ions with two or more negative charges don't bind their last electrons, which only the basis holds in. CCSD(T) is a composite estimate of its basis limit in a vacuum, with ωB97M-V's solvation energy added: Hartree–Fock in quadruple zeta, MP2's correlation extrapolated from triple and quadruple zeta (both by PySCF), and Psi4's DLPNO-CCSD(T) less its local MP2 in triple zeta, with its normal cut-offs, but for a tight one on pairs and looser ones on triples. The bases are jun-cc-pV(n+d)Z for H, B to F and Al to Cl, cc-pwCVnZ for the d block, and aug-cc-pwCVnZ less its highest diffuse shell for the heavier p block, with core potentials from Cu on. The d block's outer cores and the heavier p block's d shells are correlated, and other cores are frozen. On 14 small reactions of ours, the local approximation was 0.014 eV (0.6% of their mean size) from canonical CCSD(T) on average, and at most 0.04 eV (3%), and bound every complex a little too weakly.", "charges_and_bond_orders": "Charges, Wiberg's bond orders (both in intrinsic atomic orbitals) and frontier levels are ωB97M-V's in SMD. Atoms are numbered by their lines in that point's own structure, and angles are in degrees.", "free_energies": "A free energy adds to each method's energy the zero-point and thermal terms of a rigid rotor and harmonic oscillator, with Grimme's free-rotor entropy for soft modes, at 1 mol/L. Each state is the lowest arrangement that was found for it, with no symmetry number or entropy of conformers, so values are for one bond. Changes of conformer and of hydrogen bonds, the moves of protons away from an intermediate's centre or within the reactants' and products' complexes, and a metal's uptake of water are all taken to be fast.", "barriers_and_rates": "The barrier is the largest rise in free energy along the path, from the separate reactants, their complex, or any intermediate that is reached before that rise's top. B3LYP-D4, with estimated thermal terms, judges which minima off the path are so reached. But where such a minimum seemed deep enough to raise the barrier, and its way in lay within about 30 kJ/mol of that top, ωB97M-V at 25 °C settles it for all methods. Every method's barrier is along the path that is lowest by ωB97M-V, which needn't be its own lowest. Rates are Eyring's, with no tunnelling or recrossing. The continuum is that of pure water at 25 °C at every temperature, which is a rough stand-in for a hot or concentrated bath, and its own entropy is counted in the energy. Bringing molecules together costs a gas's entropy here, so a barrier from the separate reactants probably grows too fast with temperature, by roughly 15 kJ/mol in 100 K, and these rates give no reliable activation energy."}, "known_errors": "These calculations missed their check against measurements, in every method. On 31 measured rates of molecules in water, ωB97M-V's barriers are 13 kJ/mol (17%) off on average, which is over a hundredfold in rate. It orders 49 of 53 clearly different pairs of molecules' rates rightly, but its differences are about as far off as the measured ones are large. Against 19 etch rates of Si, Ge and their compounds, each taken as one site's barrier, it's 27 kJ/mol (30%) off, and orders only 16 of 21 clear pairs rightly, so it doesn't predict selectivities. Its 22 activation energies are 30 kJ/mol (51%) too low on average. No molecule tested an oxidation, fluoride's attack on Si, or any bond of Si or Ge but Si–O, and nothing tested HfO₂, ZrO₂, a low-k film or any III–V compound but AlN. For Si–O bonds, ωB97M-V's barriers are 13 kJ/mol (19%) too high on average for four methylsiloxanes with H₃O⁺ and OH⁻, but 30 (30%) too low against six etch rates of silica. In our own tests, three new searches in place of the one, with an earlier and less thorough way of following them up, moved 102 barriers by 4 kJ/mol (6%) on average, 13 of them by over 10, and by at most 26. Converging and vibrating the structures again in a triple-zeta basis on every atom moved 21 smaller cases' barriers by 1.2 kJ/mol (1.4%) on average, and by at most 4. The forces leave out the grid's response. Adding it, on a finer grid, moved 34 structures' free energies by 0.3 kJ/mol on average (0.4% of a typical barrier), and by at most 3.", "separate_reactants": {"about": "The zero of every level is the cluster alone at 1 mol/L, and the etchant together with its waters at 1 mol/L, each in the continuum.", "cluster": {"centre": "Si2", "centre's_charge": 1.87, "centre's_neighbours": [{"atoms": "Si2–O10", "group": "O(Si), which leaves", "length_ang": 1.628, "bond_order": 0.73, "charge": -1.02, "hydrogen_bonds_accepted": 0}, {"atoms": "Si2–O1", "group": "OH", "length_ang": 1.647, "bond_order": 0.75, "charge": -0.91, "hydrogen_bonds_accepted": 0, "angle_from_the_leaving_atom": 105}, {"atoms": "Si2–O3", "group": "OH", "length_ang": 1.644, "bond_order": 0.76, "charge": -0.91, "hydrogen_bonds_accepted": 0, "angle_from_the_leaving_atom": 109}, {"atoms": "Si2–C4", "group": "CH₂(C)", "length_ang": 1.853, "bond_order": 0.76, "charge": -0.75, "angle_from_the_leaving_atom": 112}], "highest_filled_eV": -10.877, "lowest_empty_eV": 0.72, "imaginary_modes_counted_as_real_per_cm": ["7i"]}, "etchant_with_its_waters": {"molecules": "F⁻ + 3 H₂O", "highest_filled_eV": -11.043, "imaginary_modes_counted_as_real_per_cm": ["44i"]}}, "mechanism": "associative: the centre takes a new group, and the bond breaks afterwards", "lowest_path_found": [{"point": "the reactants' complex", "molecules": "Si₂C₃H₉O₃F₃ + F⁻ + 3 H₂O", "free_energy_at_25_C_kJ_per_mol": {"ωB97M-V": 20.4, "PBE0-D3(BJ)": 15.9, "r²SCAN-D4": 10.6, "LC-ωPBE-D3(BJ)": 25.4, "ωB97M-V in C-PCM": 14.2}, "energy_without_thermal_terms_by_ωB97M-V_kJ_per_mol": -60.3, "centre": "Si2", "centre's_charge": 1.82, "centre's_neighbours": [{"atoms": "Si2–O10", "group": "O(Si), which leaves", "length_ang": 1.663, "bond_order": 0.67, "charge": -1.01, "hydrogen_bonds_accepted": 1}, {"atoms": "Si2–O1", "group": "OH", "length_ang": 1.638, "bond_order": 0.79, "charge": -0.94, "hydrogen_bonds_accepted": 0, "angle_from_the_leaving_atom": 108}, {"atoms": "Si2–O3", "group": "OH", "length_ang": 1.627, "bond_order": 0.81, "charge": -0.95, "hydrogen_bonds_accepted": 0, "angle_from_the_leaving_atom": 108}, {"atoms": "Si2–C4", "group": "CH₂(C)", "length_ang": 1.857, "bond_order": 0.77, "charge": -0.74, "angle_from_the_leaving_atom": 110}], "imaginary_modes_counted_as_real_per_cm": ["12i"]}, {"point": "saddle 1", "what": "Between the two ends of its descents, Si2–F12 forms.", "unstable_mode_per_cm": "109i", "that_mode_mostly_changes": ["Si2–F12"], "free_energy_at_25_C_kJ_per_mol": {"ωB97M-V": 44.4, "PBE0-D3(BJ)": 53.9, "r²SCAN-D4": 41.7, "LC-ωPBE-D3(BJ)": 57.5, "ωB97M-V in C-PCM": 44.1}, "energy_without_thermal_terms_by_ωB97M-V_kJ_per_mol": -40.8, "centre": "Si2", "centre's_charge": 1.8, "centre's_neighbours": [{"atoms": "Si2–O10", "group": "O(Si), which leaves", "length_ang": 1.706, "bond_order": 0.6, "charge": -1.04, "hydrogen_bonds_accepted": 0}, {"atoms": "Si2–O1", "group": "OH", "length_ang": 1.661, "bond_order": 0.74, "charge": -0.92, "hydrogen_bonds_accepted": 0, "angle_from_the_leaving_atom": 95}, {"atoms": "Si2–O3", "group": "OH", "length_ang": 1.67, "bond_order": 0.73, "charge": -0.91, "hydrogen_bonds_accepted": 0, "angle_from_the_leaving_atom": 95}, {"atoms": "Si2–C4", "group": "CH₂(C)", "length_ang": 1.879, "bond_order": 0.73, "charge": -0.73, "angle_from_the_leaving_atom": 98}, {"atoms": "Si2–F12", "group": "F", "length_ang": 2.109, "bond_order": 0.25, "charge": -0.65, "hydrogen_bonds_accepted": 2, "angle_from_the_leaving_atom": 175}]}, {"point": "intermediate 1", "what": "an adduct", "molecules": "Si₂C₃H₉O₃F₄⁻ + 3 H₂O", "free_energy_at_25_C_kJ_per_mol": {"ωB97M-V": 39.1, "PBE0-D3(BJ)": 47.3, "r²SCAN-D4": 38.1, "LC-ωPBE-D3(BJ)": 49.4, "ωB97M-V in C-PCM": 34.8}, "energy_without_thermal_terms_by_ωB97M-V_kJ_per_mol": -47.8, "centre": "Si2", "centre's_charge": 1.82, "centre's_neighbours": [{"atoms": "Si2–O10", "group": "O(Si), which leaves", "length_ang": 1.788, "bond_order": 0.51, "charge": -1.02, "hydrogen_bonds_accepted": 1}, {"atoms": "Si2–O1", "group": "OH", "length_ang": 1.69, "bond_order": 0.7, "charge": -0.91, "hydrogen_bonds_accepted": 0, "angle_from_the_leaving_atom": 89}, {"atoms": "Si2–O3", "group": "OH", "length_ang": 1.704, "bond_order": 0.66, "charge": -0.88, "hydrogen_bonds_accepted": 1, "angle_from_the_leaving_atom": 90}, {"atoms": "Si2–C4", "group": "CH₂(C)", "length_ang": 1.891, "bond_order": 0.71, "charge": -0.73, "angle_from_the_leaving_atom": 97}, {"atoms": "Si2–F12", "group": "F", "length_ang": 1.759, "bond_order": 0.45, "charge": -0.68, "hydrogen_bonds_accepted": 0, "angle_from_the_leaving_atom": 174}]}, {"point": "saddle 2", "what": "Between the two ends of its descents, Si2–O10 breaks.", "unstable_mode_per_cm": "166i", "that_mode_mostly_changes": ["Si2–O10"], "free_energy_at_25_C_kJ_per_mol": {"ωB97M-V": 64.1, "PBE0-D3(BJ)": 68.7, "r²SCAN-D4": 57.5, "LC-ωPBE-D3(BJ)": 76.2, "ωB97M-V in C-PCM": 59.6}, "energy_without_thermal_terms_by_ωB97M-V_kJ_per_mol": -22.0, "centre": "Si2", "centre's_charge": 1.85, "centre's_neighbours": [{"atoms": "Si2–O10", "group": "O(Si), which leaves", "length_ang": 2.313, "bond_order": 0.22, "charge": -1.04, "hydrogen_bonds_accepted": 2}, {"atoms": "Si2–O1", "group": "OH", "length_ang": 1.647, "bond_order": 0.76, "charge": -0.92, "hydrogen_bonds_accepted": 0, "angle_from_the_leaving_atom": 85}, {"atoms": "Si2–O3", "group": "OH", "length_ang": 1.658, "bond_order": 0.74, "charge": -0.9, "hydrogen_bonds_accepted": 0, "angle_from_the_leaving_atom": 81}, {"atoms": "Si2–C4", "group": "CH₂(C)", "length_ang": 1.875, "bond_order": 0.74, "charge": -0.73, "angle_from_the_leaving_atom": 86}, {"atoms": "Si2–F12", "group": "F", "length_ang": 1.669, "bond_order": 0.54, "charge": -0.64, "hydrogen_bonds_accepted": 0, "angle_from_the_leaving_atom": 174}]}, {"point": "the products' complex", "molecules": "SiC₃H₆O₂F₄ + SiH₃O⁻ + 3 H₂O", "free_energy_at_25_C_kJ_per_mol": {"ωB97M-V": 40.4, "PBE0-D3(BJ)": 33.4, "r²SCAN-D4": 23.5, "LC-ωPBE-D3(BJ)": 49.9, "ωB97M-V in C-PCM": 33.1}, "energy_without_thermal_terms_by_ωB97M-V_kJ_per_mol": -39.2, "centre": "Si2", "centre's_charge": 1.87, "centre's_neighbours": [{"atoms": "Si2–O10", "group": "O(Si), which leaves", "length_ang": 3.599, "bond_order": 0, "charge": -1.03, "hydrogen_bonds_accepted": 3}, {"atoms": "Si2–O1", "group": "OH", "length_ang": 1.631, "bond_order": 0.8, "charge": -0.94, "hydrogen_bonds_accepted": 0}, {"atoms": "Si2–O3", "group": "OH", "length_ang": 1.615, "bond_order": 0.84, "charge": -0.95, "hydrogen_bonds_accepted": 0}, {"atoms": "Si2–C4", "group": "CH₂(C)", "length_ang": 1.85, "bond_order": 0.78, "charge": -0.74}, {"atoms": "Si2–F12", "group": "F", "length_ang": 1.644, "bond_order": 0.58, "charge": -0.59, "hydrogen_bonds_accepted": 1}]}], "barrier": {"at_25_C_kJ_per_mol": {"ωB97M-V": 64.1, "PBE0-D3(BJ)": 68.7, "r²SCAN-D4": 57.5, "LC-ωPBE-D3(BJ)": 76.2, "ωB97M-V in C-PCM": 59.6}, "range_over_the_methods_kJ_per_mol": 18.7, "that_range_as_percent_of_ωB97M-V's_barrier": 29, "by_ωB97M-V_it_runs": "from the separate reactants to saddle 2", "its_parts_by_ωB97M-V_kJ_per_mol": {"energy_in_a_vacuum": -123.2, "the_continuum": 101.2, "zero_point_energy": 18.1, "thermal_enthalpy": -7.1, "minus_T_times_entropy": 75.1}, "the_same_rise_by_the_structures'_B3LYP-D4_kJ_per_mol": 82.6}, "rates": [{"celsius": 25, "barrier_by_ωB97M-V_kJ_per_mol": 64.1, "log10_of_the_rate_per_second_with_1_mol_per_L_of_etchant": {"ωB97M-V": 1.6, "PBE0-D3(BJ)": 0.8, "r²SCAN-D4": 2.7, "LC-ωPBE-D3(BJ)": -0.6, "ωB97M-V in C-PCM": 2.3}, "log10_of_the_dilute_rate_constant_from_the_separate_reactants_by_ωB97M-V_L_per_mol_s": 1.6}, {"celsius": 80, "barrier_by_ωB97M-V_kJ_per_mol": 77.1, "log10_of_the_rate_per_second_with_1_mol_per_L_of_etchant": {"ωB97M-V": 1.5, "PBE0-D3(BJ)": 0.8, "r²SCAN-D4": 2.4, "LC-ωPBE-D3(BJ)": -0.3, "ωB97M-V in C-PCM": 2.1}}], "net_reaction": {"about": "That bond's reaction with the neutral reagent, between separate molecules in the continuum with no explicit water, each at 1 mol/L but for water, which is pure. Against eight measured equilibria, ωB97M-V's net reactions are 28 kJ/mol (109%) too favourable for the four in which HF replaces a borate's OH, and 6 (47%) off on average for the rest. Against the NBS tables (Wagman et al., J. Phys. Chem. Ref. Data 11, Suppl. 2, 1982), ωB97M-V in SMD hydrates a lone HF 14 kJ/mol (43%) too weakly, and a water 4 kJ/mol (16%) too strongly, which by itself makes the side with HF too high.", "smiles": "F + O[Si](O)(CCC(F)(F)F)O[SiH3] >> O[SiH3] + O[Si](O)(F)CCC(F)(F)F", "free_energy_at_25_C_kJ_per_mol": {"ωB97M-V": -30.4, "PBE0-D3(BJ)": -28.3, "r²SCAN-D4": -33.3, "LC-ωPBE-D3(BJ)": -27.0, "CCSD(T)": -28.4, "ωB97M-V in C-PCM": -27.0}, "energy_without_thermal_terms_by_ωB97M-V_kJ_per_mol": -25.6}, "starts_in_the_search": 8506, "series": ["Si(OH)₂R–OSiH₃, in which what changes is the group R on the centre", "Si(CH₂CH₂CF₃)(OH)₂–OSiH₃ with each etchant"], "structures_ang": {"the separate cluster": ["O -0.792 2.038 1.823", "Si 0.212 1.144 0.870", "O 1.757 1.158 1.431", "C -0.317 -0.629 0.783", "C 0.558 -1.507 -0.119", "C 0.096 -2.942 -0.183", "F 0.895 -3.696 -0.977", "F 0.086 -3.548 1.030", "F -1.160 -3.069 -0.678", "O 0.158 1.873 -0.585", "Si -0.651 2.326 -1.943", "H -0.888 1.791 2.756", "H 2.221 2.004 1.524", "H -0.327 -1.026 1.813", "H -1.362 -0.640 0.431", "H 0.568 -1.137 -1.156", "H 1.601 -1.532 0.231", "H -1.427 1.180 -2.474", "H -1.574 3.444 -1.630", "H 0.345 2.767 -2.946"], "the reactants' complex": ["O 0.265 0.438 1.789", "Si 0.170 0.309 0.159", "O -1.296 0.677 -0.443", "C 1.431 1.464 -0.564", "C 1.419 1.528 -2.096", "C 2.445 2.478 -2.662", "F 2.405 2.516 -4.017", "F 3.716 2.142 -2.330", "F 2.271 3.755 -2.241", "O 0.514 -1.263 -0.259", "Si 1.790 -2.292 -0.461", "F -3.387 -0.569 0.250", "O -3.691 0.227 2.698", "O -1.931 -2.669 0.817", "O -1.365 -1.214 3.160", "H -0.305 -0.166 2.344", "H -2.133 0.181 -0.169", "H 1.245 2.465 -0.139", "H 2.424 1.150 -0.201", "H 1.628 0.546 -2.547", "H 0.443 1.863 -2.477", "H 1.240 -3.646 -0.694", "H 2.645 -2.299 0.752", "H 2.603 -1.869 -1.628", "H -3.620 -0.030 1.734", "H -3.549 1.185 2.717", "H -2.556 -1.933 0.574", "H -1.112 -2.435 0.347", "H -1.523 -1.869 2.440", "H -2.188 -0.670 3.146"], "saddle 1": ["O -0.017 1.101 1.082", "Si -0.138 1.079 -0.574", "O -1.158 2.140 -1.363", "C 0.395 -0.477 -1.484", "C 1.521 -1.214 -0.750", "C 2.002 -2.450 -1.466", "F 3.009 -3.067 -0.797", "F 2.480 -2.192 -2.709", "F 1.029 -3.382 -1.624", "O 1.265 2.012 -0.847", "Si 2.407 2.720 0.074", "F -1.964 0.079 -0.237", "O -3.681 0.971 1.545", "O -1.710 -2.287 0.878", "O -1.629 -0.368 2.964", "H -0.644 0.583 1.626", "H -2.071 1.816 -1.366", "H -0.454 -1.152 -1.649", "H 0.755 -0.153 -2.475", "H 2.404 -0.573 -0.613", "H 1.203 -1.546 0.251", "H 3.391 3.371 -0.829", "H 3.136 1.736 0.917", "H 1.842 3.765 0.969", "H -3.070 0.705 0.809", "H -3.597 1.935 1.605", "H -1.793 -1.442 0.366", "H -0.849 -2.649 0.620", "H -1.627 -1.173 2.402", "H -2.436 0.111 2.674"], "intermediate 1": ["O 0.903 2.902 0.121", "Si 0.296 1.464 -0.527", "O -1.160 1.432 -1.411", "C 1.332 -0.116 -0.432", "C 1.257 -0.983 0.824", "C 2.146 -2.199 0.758", "F 3.461 -1.894 0.608", "F 1.835 -3.027 -0.272", "F 2.065 -2.955 1.884", "O -0.620 1.200 0.986", "Si -0.582 1.954 2.434", "F 1.078 1.847 -2.056", "O -1.236 -0.484 -3.348", "O -1.633 -2.450 -1.348", "O -2.334 -0.915 0.891", "H 1.488 3.372 -0.490", "H -1.717 -0.141 0.947", "H 1.056 -0.716 -1.315", "H 2.375 0.196 -0.604", "H 1.562 -0.428 1.723", "H 0.242 -1.361 1.002", "H 0.780 1.986 3.030", "H -1.099 3.347 2.376", "H -1.462 1.188 3.358", "H -0.349 -0.535 -3.733", "H -1.187 0.262 -2.698", "H -1.931 1.282 -0.846", "H -1.476 -1.803 -2.069", "H -3.214 -0.525 0.782", "H -1.875 -1.899 -0.571"], "saddle 2": ["O -1.365 -0.937 1.268", "Si -0.646 0.500 1.631", "O -1.475 1.918 1.403", "C 1.225 0.541 1.727", "C 1.890 -0.738 1.207", "C 3.392 -0.737 1.338", "F 3.812 -0.657 2.626", "F 3.984 0.295 0.688", "F 3.942 -1.869 0.831", "O -0.379 0.692 -0.658", "Si 0.658 1.593 -1.519", "F -0.997 0.434 3.262", "O -3.055 -1.742 -2.665", "O -2.891 0.768 -1.605", "O -0.614 -1.905 -1.246", "H -1.185 -1.343 0.392", "H -1.478 2.203 0.478", "H 1.605 1.418 1.182", "H 1.493 0.692 2.785", "H 1.672 -0.900 0.142", "H 1.537 -1.627 1.751", "H 0.854 2.952 -0.929", "H 2.012 0.973 -1.620", "H 0.170 1.794 -2.916", "H -3.760 -2.239 -2.223", "H -3.107 -0.828 -2.283", "H -1.962 0.746 -1.237", "H -3.462 0.905 -0.834", "H -1.434 -1.973 -1.782", "H -0.437 -0.928 -1.195"], "the products' complex": ["O -0.734 1.087 0.874", "Si -0.697 0.017 -0.355", "O 0.761 -0.179 -1.022", "C -1.973 0.446 -1.624", "C -3.382 0.643 -1.051", "C -4.412 0.983 -2.098", "F -4.557 0.012 -3.032", "F -4.119 2.119 -2.778", "F -5.639 1.172 -1.554", "O 2.809 0.091 0.452", "Si 4.090 0.989 0.047", "F -1.133 -1.432 0.289", "O 1.256 0.548 2.565", "O 0.541 -2.205 2.631", "O 2.880 -2.429 1.212", "H -0.029 0.977 1.578", "H 1.612 -0.061 -0.445", "H -1.635 1.364 -2.133", "H -1.972 -0.354 -2.383", "H -3.406 1.462 -0.316", "H -3.746 -0.265 -0.544", "H 4.342 2.092 1.024", "H 5.351 0.188 -0.019", "H 3.927 1.636 -1.291", "H 1.925 0.428 1.829", "H 0.997 -0.374 2.783", "H -0.156 -2.119 1.960", "H 1.363 -2.381 2.107", "H 2.828 -2.975 0.414", "H 2.908 -1.479 0.882"]}, "run_times": ["search by a learned potential (OrbMol-v2) plus a model of solvation (30 atoms): 660 s on 32 vCPUs (AMD EPYC).", "convergence of saddles, with the descents to their ends, by B3LYP-D4 in C-PCM water, in PySCF, 2 runs (30 atoms): 915 to 983 s each on 16 vCPUs (AMD EPYC, Intel Xeon).", "relaxation of the lowest candidates by B3LYP-D4 in C-PCM water, in PySCF, 3 runs (30 atoms): 573 to 694 s each on 16 vCPUs (AMD EPYC, Intel Xeon).", "vibrations by B3LYP-D4 in C-PCM water, in PySCF, 5 runs (30 atoms): 685 to 864 s each on 32 vCPUs (AMD EPYC, Intel Xeon).", "search by a learned potential (OrbMol-v2) plus a model of solvation, 3 runs (10 to 20 atoms): 81 to 314 s each on 16 vCPUs (AMD EPYC, Intel Xeon).", "relaxation of the lowest candidates by B3LYP-D4 in C-PCM water, in PySCF, 2 runs (16 to 20 atoms): 164 to 427 s each on 8 vCPUs (AMD EPYC, Intel Xeon).", "vibrations by B3LYP-D4 in C-PCM water, in PySCF, 2 runs (16 to 20 atoms): 151 to 453 s each on 16 vCPUs (AMD EPYC).", "relaxation of the lowest candidates by B3LYP-D4 in C-PCM water, in PySCF, 3 runs (2 to 10 atoms): 12 to 149 s each on 4 vCPUs (AMD EPYC, Intel Xeon).", "vibrations by B3LYP-D4 in C-PCM water, in PySCF, 3 runs (2 to 10 atoms): 7 to 75 s each on 4 vCPUs (AMD EPYC, Intel Xeon).", "search by a learned potential (OrbMol-v2) plus a model of solvation, 2 runs (2 to 6 atoms): 11 to 18 s each on 4 vCPUs (AMD EPYC).", "def2-TZVPD single points in PySCF, in four functionals in SMD water, and in ωB97M-V also in C-PCM and a vacuum, 5 runs (30 atoms): 686 to 1,148 s each on 8 vCPUs (AMD EPYC, Intel Xeon).", "def2-TZVPD single points in PySCF, in four functionals in SMD water, and in ωB97M-V also in C-PCM and a vacuum, 5 runs (2 to 20 atoms): 11 to 508 s each on 4 vCPUs (AMD EPYC, Intel Xeon)."]}